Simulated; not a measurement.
{"formula": "YAgAuZn", "space_group": "F-43m", "property": "Bader charges", "method": {"name": "r²SCAN, with Bader's analysis of the density", "program": "our DFT code", "known_error": "In our tests on over 100 crystals, our DFT code's and VASP's mean charges of an element differed by 0.01 e in the median, and by about 0.3 e at most, in perchlorates, where our DFT code's match a calculation with all the electrons."}, "notes": ["A Bader charge is not an oxidation state: in a salt it's usually smaller, and in an alloy it also counts how the atoms share the space.", "Our own script averages the atoms' charges, and gives any maximum of the density on a bond between two like atoms of a non-metal or metalloid to those atoms.", "Electrons between the atoms, as in an electride, count as an atom's unless the density has a maximum there.", "The values leave out spin–orbit coupling."], "structure": {"cell": {"a": 6.775}, "sites": [["Y", "4a", 0, 0, 0], ["Ag", "4b", 0.5, 0.5, 0.5], ["Au", "4c", 0.25, 0.25, 0.25], ["Zn", "4d", 0.75, 0.75, 0.75]], "relaxed_in": "r²SCAN", "starting_structure": "a calculated one from the Open Quantum Materials Database"}, "values": {"mean_charges_e": {"Y": 1.71, "Ag": -0.32, "Au": -1.13, "Zn": -0.27}, "mean_basin_volumes_Å3": {"Y": 14.8, "Ag": 20.0, "Au": 24.9, "Zn": 18.1}}, "ground_state": {"method": "r²SCAN", "program": "our DFT code", "energy_above_hull_meV_per_atom": 129, "magnetic_order": "none"}, "run_times": {"this_property": ["Our DFT code, r²SCAN single point with Bader charges (4 atoms, 14×14×14 k-mesh): 20 s on 4 vCPUs (Intel Xeon)."]}}